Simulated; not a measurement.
{"formula": "Rh2GeSb", "space_group": "Pmc2_1", "property": "surface energy and work function", "of": {"face": "(1 1 0)", "termination": "GeSb, with Rh at 0.87 Å beneath it as cut"}, "method": {"name": "r²SCAN on a slab", "program": "dft", "known_error": "In our r²SCAN tests, work functions were 0.2 eV too low on average and up to 0.7 (37 faces of 16 crystals), and five elements' mean surface energies within 21% of measurement; compounds' are untested."}, "notes": ["The surface stress is rough: in our test on one face of a metal, it went from 0.8 to 1.9 N/m with the mesh and the thickness.", "The cut breaks 9.4 Rh–Ge (2.51 to 2.61 Å), 9.4 Rh–Sb (2.60 to 2.68 Å) and 4.7 Rh–Rh (3.14 Å) bonds per nm², for the two new faces together.", "The slab is bare and stoichiometric. A learned potential (PET-OMat) chose its cut and starting positions, from which r²SCAN relaxed it. A reconstruction may have been missed, and no other thickness was tried.", "The values leave out spin–orbit coupling."], "structure": {"cell": {"a": 3.705, "b": 6.448, "c": 5.701}, "sites": [["Rh", "2a", 0, 0.0697, 0], ["Rh", "2b", 0.5, 0.4627, 0.0103], ["Ge", "2a", 0, 0.3474, 0.7163], ["Sb", "2b", 0.5, 0.1655, 0.3215]], "relaxed_in": "r²SCAN", "starting_structure": "a calculated one from the Open Quantum Materials Database", "slab": {"atoms": 32, "thickness_A": 12.9, "surface_cell": {"a": 5.7, "b": 7.44, "gamma": 90.0}}}, "values": {"surface_energy_J_per_m2": 1.28, "work_function_eV": 4.77, "tensile_surface_stress_averaged_over_directions_N_per_m": 0.0, "outer_atoms_move_out_from_slab_middle_A": {"Sb": 0.07, "Ge": -0.45}}, "ground_state": {"method": "r²SCAN", "program": "dft", "energy_above_hull_meV_per_atom": 15, "magnetic_order": "none"}, "notes_on_the_results": {"notes": ["The remaining notes are on the crystal's structure and ground state.", "The crystal lies 15 meV per atom above another structure of this formula, one built by analogy with a form of Rh₂GeP, in space group P2_1/c."]}, "run_times": {"this_property": ["The learned potential PET-OMat, first guess at the structure, which DFT may not use (8 atoms): 9 s on 4 vCPUs (AMD EPYC).", "The learned potential PET-OMat, screening and relaxations of candidate slabs, 3 runs (at most 112 atoms): from 59 s (1 face) to 2.7 min (13 faces) on 16 vCPUs, summing to 4.7 min.", "r²SCAN relaxation in a fixed cell, 3 runs (cell with vacuum): from 23 s (16 atoms, 70 k-points, 7 steps) to 78 s (32 atoms, 35 k-points, 7 steps) on 16 vCPUs, summing to 2.5 min.", "r²SCAN single point, 6 runs: from 14 s (8 atoms, 1,650 k-points) to 99 s (32 atoms, 80 k-points, cell with vacuum) on 16 vCPUs, summing to 5.6 min.", "Together these used 3.4 vCPU-hours.", "These runs were for 3 cuts of its faces together."]}}